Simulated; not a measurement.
{"formula": "CoTe", "space_group": "P6_3/mmc", "property": "magnetic moments under pressure", "method": {"name": "r²SCAN, from cells of slightly less and more volume with the shape and atoms relaxed, at 0 K", "program": "dft", "known_error": "In our tests of r²SCAN on three strongly magnetic metals, the net moment's fall with pressure was within 12% of the measured one in two of them, but three times too small in YFe₂, and in 29 crystals whose d ln m/d ln V was 1 or more, another meta-GGA found no magnetic order in half, and typically differed by a factor of two in the rest."}, "notes": ["The values leave out spin–orbit coupling.", "The remaining notes are on the crystal's structure and ground state.", "A non-collinear magnetic order, of which none was calculated, may be lower.", "r²SCAN can give a metal moments that are too large, or that the real one lacks, and can choose the wrong order.", "r²SCAN puts the magnetic metals Cr, Fe and Co too low in energy beside many of their compounds, so this crystal's energy above the hull may be too high."], "caution": "The crystal's structure or ground state is in some doubt; see the notes after the results.", "values": {"log_moment_slope_with_log_volume": 1.24, "hydrostatic_bulk_modulus_GPa": 80.7}, "structure": {"cell": {"a": 4.019, "c": 5.336}, "sites": [["Co", "2a", 0, 0, 0], ["Te", "2c", "1/3", "2/3", 0.25]], "relaxed_in": "r²SCAN", "starting_structure": "a calculated one from the Materials Project"}, "ground_state": {"method": "r²SCAN", "program": "dft", "energy_above_hull_meV_per_atom": 86, "magnetic_order": "antiferromagnetic"}, "notes_on_the_results": {"notes": ["With 2% less and more volume (steps of 0.02 in ln V), and the shape and atoms relaxed, in the same magnetic order, the pressure changes by +1.69 and −1.54 GPa, which is a bulk modulus of 80.7 GPa. Each 1% of volume changes a by 0.35% and c by 0.30%.", "The integral of the spin density's size, which is 0.89 μB per atom, changes by −2.54% when squeezed and by +2.43% when stretched, so d ln m/d ln V is 1.24.", "The remaining notes are on the crystal's structure and ground state.", "In its magnetic order, a distortion strains the crystal by up to 1.2% and shifts atoms by up to 0.04 Å, which is averaged out in the structure that is given."]}, "run_times": {"this_property": ["r²SCAN relaxation in a fixed cell, 6 runs (8 atoms, 600 k-points, spin-polarised): from 9 s (1 step) to 24 s (3 steps) on 16 vCPUs (AMD EPYC), summing to 91 s."]}}